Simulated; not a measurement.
{"formula": "La3O2Se2", "space_group": "C2/m", "property": "plasma frequency and Fermi velocity", "method": {"name": "r²SCAN", "program": "The DFT code and BoltzTraP2 26.3.1", "known_error": "In our tests on 28 metals, its plasma frequencies missed the measured ones by 13% in the median and were mostly too high, most of all in the magnets Fe and FeSn, at 1.7 and 2.6 times the measured."}, "notes": ["BoltzTraP2 interpolated the bands from 1320 irreducible k-points. The sums over the Fermi surface are at 300 K, without spin–orbit coupling. The plasma frequency is Drude's, unscreened. All electrons are taken to have one mean free path λ, which isn't calculated. Correlations that make electrons heavier are left out.", "These are the figures of the magnetic order that is given, and can change much with that order."], "caution": "The crystal's structure or ground state is in some doubt; see the notes after the results.", "structure": {"cell": {"a": 15.755, "b": 4.053, "c": 11.921, "beta": 121.74}, "sites": [["La", "4i", 0.0941, 0, 0.1686], ["La", "4i", 0.1326, 0, 0.7831], ["La", "4i", 0.401, 0, 0.5415], ["O", "4i", 0.0433, 0, 0.3211], ["O", "4i", 0.4226, 0, 0.3538], ["Se", "4i", 0.2568, 0, 0.6502], ["Se", "4i", 0.3931, 0, 0.0304]], "relaxed_in": "r²SCAN", "starting_structure": "a calculated one from the Alexandria database"}, "values": {"plasma_frequency_eV": 1.21, "rms_fermi_velocity_1e5_m_per_s": 2.17, "resistivity_times_mean_free_path_1e-16_ohm_m2": 82.6, "lowest_plasma_frequency_eV": 0.52, "highest_plasma_frequency_eV": 1.87, "resistivity_times_mean_free_path_along_best_axis_1e-16_ohm_m2": 37.6, "resistivity_times_mean_free_path_along_worst_axis_1e-16_ohm_m2": 306, "spin_polarisation_of_current_percent": 6}, "ground_state": {"method": "r²SCAN", "program": "dft", "energy_above_hull_meV_per_atom": 88, "magnetic_order": "ferromagnetic", "kind_of_order_is_decided_in_this_method": false}, "notes_on_the_results": {"notes": ["The plasma frequency is 1.87 eV along b, 0.77 at 7° from the normal to the ab plane and 0.52 at 7° from a, with a root mean square of 1.21.", "The resistivity times λ is 37.6 × 10⁻¹⁶ Ω m² along b, 155 at 4° from the normal to the ab plane and 306 at 4° from a, with a harmonic mean of 82.6.", "The mean plasma frequency is 0.88 eV for the majority spin and 0.83 eV for the minority spin, which add in squares. In these sums the two spins have 0.20 and 0.08 states per eV and atom, with root-mean-square velocities of 1.86 and 2.82 × 10⁵ m/s. With one relaxation time, the current's spin polarisation is 6%, in favour of the majority spin.", "The remaining notes are on the crystal's structure and ground state.", "The magnetic order is undecided, since a rougher run with opposed spins, which are slight within the atomic spheres, ended near or below parallel spins and wasn't followed up. DFT often gives a metal weak moments that the real one lacks, so this one's may not be real."]}, "run_times": {"this_property": ["r²SCAN single point with band energies, 8 runs (14 atoms, 288 k-points, spin-polarised): from 1.7 min (bands at 69 k-points) to 3.9 min (bands at 320 k-points) on 16 vCPUs (Intel Xeon), summing to 21 min.", "BoltzTraP2, band interpolation and Boltzmann transport, 4 runs (14 atoms, 6 bands): from 3 s (198 irreducible k-points) to 10 s (1,320 irreducible k-points) on 4 vCPUs (AMD EPYC), summing to 20 s.", "Together these used 5.5 vCPU-hours."]}}